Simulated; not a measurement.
{"formula": "C16H13N3O2", "space_group": "P-1", "property": "refractive index and optical absorption", "method": {"name": "r²SCAN+rVV10 by independent particles, moved to HSE06's gap, without excitons, local fields, phonons or spin–orbit coupling", "program": "dft", "known_error": "In our tests on three crystals of molecules or rare-gas atoms the refractive index was 6 to 9% too high, partly because their relaxed cells are denser than the measured ones."}, "notes": ["Local fields, which are strong in a molecule or a molecular ion, would lower the index most along its bonds, and can halve the birefringence, though they hardly changed a carbonate's.", "The onsets rest on HSE06's gap, which is too narrow in such crystals, and leave out excitons, which lower a real edge and so take back much of that error, or reverse it. In our two tests, that gap lay 0.3 and 0.4 eV above the measured edge of absorption.", "Coordinates of k are in the reciprocal axes of the conventional cell."], "caution": "The crystal's structure or ground state is in some doubt; see the notes after the results.", "values": {"refractive_index_at_long_wavelengths": 1.84, "electronic_permittivity": 3.39, "refractive_index_at_589_nm": 1.91, "refractive_index_at_589_nm_by_polarisation": {"at 41° from a": 1.63, "at 47° from b": 1.97, "at 19° from c": 2.11}, "birefringence_at_long_wavelengths": 0.402, "birefringence_at_589_nm": 0.475, "abbe_number": 13, "onset_of_direct_absorption_at_1_per_μm_eV": 2.85, "onset_above_band_gap_eV": 0.05, "onset_of_direct_absorption_at_10_per_μm_eV": 3.62, "direct_absorption_at_589_nm_per_μm": 0, "efficiency_of_an_ideal_solar_cell_0.5_μm_thick_by_direct_absorption_percent": 4.3}, "structure": {"cell": {"a": 7.757, "b": 9.697, "c": 9.813, "alpha": 119.21, "beta": 94.82, "gamma": 91.56}, "sites": [["C", "2i", 0.0368, 0.2191, 0.2191], ["C", "2i", 0.0576, 0.8086, 0.2781], ["C", "2i", 0.0805, 0.7575, 0.896], ["C", "2i", 0.1021, 0.7296, 0.1241], ["C", "2i", 0.1249, 0.768, 0.3879], ["C", "2i", 0.2143, 0.6063, 0.0812], ["C", "2i", 0.234, 0.6449, 0.3446], ["C", "2i", 0.2536, 0.5189, 0.9143], ["C", "2i", 0.2656, 0.7315, 0.8663], ["C", "2i", 0.2794, 0.5656, 0.1921], ["C", "2i", 0.325, 0.9883, 0.8653], ["C", "2i", 0.3557, 0.8296, 0.8123], ["C", "2i", 0.4099, 0.075, 0.809], ["C", "2i", 0.4486, 0.1535, 0.3557], ["C", "2i", 0.4718, 0.7584, 0.7014], ["C", "2i", 0.4764, -0.0047, 0.3036], ["H", "2i", -0.0223, 0.9027, 0.8021], ["H", "2i", -0.0082, 0.7026, 0.6608], ["H", "2i", 0.0337, 0.1009, 0.6914], ["H", "2i", 0.0888, 0.83, 0.5064], ["H", "2i", 0.1707, 0.2459, 0.2088], ["H", "2i", 0.1333, 0.4688, 0.8341], ["H", "2i", 0.2347, 0.046, 0.9512], ["H", "2i", 0.281, 0.6082, 0.4282], ["H", "2i", 0.333, 0.4214, 0.8959], ["H", "2i", 0.3652, 0.4701, 0.1579], ["H", "2i", 0.386, 0.1981, 0.8527], ["H", "2i", 0.4118, 0.931, 0.3515], ["H", "2i", 0.4938, 0.6348, 0.6569], ["O", "2i", 0.2748, 0.1567, 0.5367], ["O", "2i", 0.314, 0.3729, 0.5257], ["N", "2i", 0.0159, 0.7638, 0.0153], ["N", "2i", 0.3377, 0.2333, 0.4813], ["N", "2i", 0.3499, 0.6262, 0.879]], "relaxed_in": "r²SCAN+rVV10", "starting_structure": "a measured one from the Crystallography Open Database"}, "ground_state": {"method": "r²SCAN+rVV10", "program": "dft", "energy_above_hull_meV_per_atom": 323, "magnetic_order": "none"}, "notes_on_the_results": {"notes": ["Every transition is moved up by 0.95 eV, which makes the least direct gap 2.82 eV, as in HSE06. That is also its band gap, to within 0.02 eV.", "The transition across r²SCAN+rVV10's least direct gap, at a point near k = (0.22, 0.27, −0.51), is forbidden or nearly so: its Kane energy 2|p|²/m is under 0.01 eV. The first transition at that point whose mean Kane energy is 1 eV or more lies 2.55 eV higher.", "Some polarisation reaches 1 per μm at 2.82 eV, and each has done so by 3.00 eV. But they don't all reach it at once until 3.68 eV.", "Up to 10 eV, the mean ε₂, smoothed by 0.1 eV, has 5 peaks, of which the lowest in energy and the most prominent are 0.22 at 3.0 eV, 1.7 at 3.8 eV, 3.0 at 4.6 eV and 4.4 at 5.5 eV.", "Sunlight (AM1.5G) offers 3.1 mA/cm² above the band gap of 2.80 eV, of which a film 500 nm thick on a mirror, with no reflection at its front, absorbs 1.9. With only the radiative loss of a perfect absorber with that gap, a film's efficiency would be 4.3%.", "The remaining notes are on the crystal's structure and ground state.", "Its volume ends 8% smaller than in the measured structure from which it began. The calculation leaves out thermal and zero-point expansion.", "In our tests on crystals of molecules, so narrow a gap in r²SCAN+rVV10 was typically 25 to 40% narrower than HSE06's, which may itself be too narrow."]}, "run_times": {"this_property": ["HSE06 single point with band energies (68 atoms, 18 k-points, bands at 8 k-points): 24 s on 32 vCPUs (AMD EPYC).", "r²SCAN+rVV10 single point with independent-particle optics (68 atoms, 36 k-points, 263 bands, k·p interpolation between the k-points): 32 s on 16 vCPUs (AMD EPYC).", "r²SCAN+rVV10 single point with independent-particle optics (68 atoms, 36 k-points, 1 k-point for the optics, 87 empty bands): 50 s on 16 vCPUs (Intel Xeon).", "Together these used 35 vCPU-minutes."]}}